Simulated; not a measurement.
{"formula": "ZrSeS", "space_group": "Pmn2_1", "property": "spin–orbit splittings at the band edges", "method": {"name": "r²SCAN with spin–orbit coupling", "program": "dft", "known_error": "In our tests on 11 semiconductors with no atom heavier than tellurium, r²SCAN's split-off energies were typically 5% under the measured ones (in Carrier and Wei, arXiv:cond-mat/0403409), while its gaps are usually too narrow, and its spin splittings have had only one test against measurement (Sakano et al., arXiv:1205.3005)."}, "notes": ["The bands, and so the gap, were made self-consistent with spin–orbit coupling, with no atom moved.", "Coordinates of k are in the reciprocal axes of the conventional cell."], "caution": "Some of these results are doubtful; see the notes after them.", "structure": {"cell": {"a": 3.734, "b": 6.461, "c": 12.263}, "sites": [["Zr", "2a", 0, 0.0667, 0], ["Zr", "2a", 0, 0.4242, 0.4977], ["Se", "2a", 0, 0.4033, 0.1284], ["Se", "2a", 0, 0.7612, 0.3689], ["S", "2a", 0, 0.0937, 0.6144], ["S", "2a", 0, 0.7366, 0.8833]], "relaxed_in": "r²SCAN+rVV10", "starting_structure": "a calculated one from the Open Quantum Materials Database"}, "values": {"r²SCAN_gap_without_the_coupling_eV": 1.0, "r²SCAN_gap_with_the_coupling_eV": 0.91, "valence_top_at": "Γ", "conduction_bottom_at": "near k = (0.47, 0.5, 0)", "valence_spin_splitting_meV": 0, "valence_spin_splitting_coefficient_α_eV_Å": "under 0.05", "conduction_spin_splitting_meV": 0}, "measured": ["Measured on ZrSSe (alloy, P-3m1): band gap 1.32 eV (optical absorption)."], "ground_state": {"method": "r²SCAN+rVV10", "program": "dft", "energy_above_hull_meV_per_atom": 5, "magnetic_order": "none"}, "notes_on_the_results": {"notes": ["Without the coupling, the valence edge at Γ has three levels within 127 meV. With it, the second pair of levels there lies 77 meV lower than the first, and the third 172 meV lower. The closest fit to one threefold level has a split-off energy of 94 meV. That doesn't count as a value, since without the coupling another level lies only 18 meV beyond them, and may be among those pairs.", "Without the coupling, the conduction edge isn't a threefold level that lies clear of the other bands, so it gets no split-off energy.", "Spins at the valence edge: the band's two branches lie within 1 meV of each other. Near Γ they have no splitting that is linear in k, or one with a coefficient under 0.05 eV Å. The fit gives about 0.009, which is too small to be resolved here.", "Spins at the conduction edge: the band's two branches lie within 1 meV of each other. The edge lies 0.047 Å⁻¹ from the zone-boundary point k = (0.5, 0.5, 0), where time reversal makes them meet, and 10 meV lower than the band there. That is more than the splitting, so the edge has been moved by something else, and no linear coefficient describes it.", "The remaining notes are on the crystal's structure and ground state.", "At its size, the gap in r²SCAN+rVV10 is typically 20 to 40% too narrow, by our tests, and can be under half the real one."]}, "run_times": {"this_property": ["r²SCAN single point, 2 runs (12 atoms): 12 s (30 k-points) and 24 s (150 k-points) on 4 vCPUs (AMD EPYC).", "r²SCAN single point with band energies (12 atoms, 30 k-points, bands at 66 k-points): 10 s on 16 vCPUs (AMD EPYC).", "r²SCAN single point with band energies, 3 runs (12 atoms, 30 k-points): from 14 s (bands at 10 k-points) to 23 s (bands at 14 k-points) on 4 vCPUs, summing to 56 s.", "r²SCAN+SOC single point with band energies (12 atoms, 30 k-points, with a search for the band edges over many further k-points): 70 s on 16 vCPUs (AMD EPYC).", "Together these used 27 vCPU-minutes."]}}